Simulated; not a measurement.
{"formula": "RbAuS", "space_group": "Cmcm", "property": "effective masses", "method": {"name": "r²SCAN+rVV10 without spin–orbit coupling or phonons, as the bare bands' conductivity masses, averaged over each edge's carriers at 300 K", "program": "The DFT code and BoltzTraP2 26.3.1", "known_error": "In our tests against HSE06 with spin–orbit coupling, r²SCAN's mean masses were 8% off for the electrons of 12 semiconductors and 13% off for the holes of nine, which were mostly too light."}, "notes": ["A carrier's mass is the harmonic mean over directions.", "The distance to the next band is the least at one k-point, among the states within 0.1 eV of the edge.", "Spin–orbit coupling on its heavy atoms can change the masses markedly.", "Coordinates of k are in the reciprocal axes of the conventional cell.", "The remaining notes are on the crystal's structure and ground state.", "The gap in r²SCAN+rVV10 is typically 20 to 30% too narrow, by our tests.", "With spin–orbit coupling a gap in r²SCAN+rVV10 is usually too narrow, so it needn't be nearer the real one than the gap without."], "caution": "The crystal's structure or ground state is in some doubt; see the notes after the results.", "structure": {"cell": {"a": 6.547, "b": 8.117, "c": 6.502}, "sites": [["Rb", "4c", 0, 0.3756, 0.25], ["Au", "4a", 0, 0, 0], ["S", "4c", 0, 0.7962, 0.25]], "relaxed_in": "r²SCAN+rVV10", "starting_structure": "a measured one from the Crystallography Open Database"}, "values": {"electron_mass_mₑ": 0.47, "electron_masses_by_direction_mₑ": {"along c": 0.25, "along b": 0.74, "along a": 0.94}, "electron_density_of_states_mass_mₑ": 0.78, "effective_density_of_conduction_states_at_300_K_per_cm3": 1.7e+19, "conduction_bottom_at": "near k = (0, 0.11, 0)", "distance_to_the_next_conduction_band_eV": 0.14, "hole_mass_mₑ": 1.1, "hole_masses_by_direction_mₑ": {"along c": 0.58, "along a": 1.4, "along b": 3.4}, "hole_density_of_states_mass_mₑ": 1.2, "effective_density_of_valence_states_at_300_K_per_cm3": 3.5e+19, "valence_top_at": "zone-boundary point k = (0, 1, 0)", "distance_to_the_next_valence_band_eV": 0.88}, "ground_state": {"method": "r²SCAN+rVV10", "program": "dft", "energy_above_hull_meV_per_atom": 0, "magnetic_order": "none"}, "notes_on_the_results": {"notes": ["The remaining notes are on the crystal's structure and ground state.", "Learned potentials relaxed some other structures of this formula and put them higher, and DFT didn't calculate them, so one may still be lower."]}, "run_times": {"this_property": ["r²SCAN+rVV10 single point with band energies, 2 runs (6 atoms, 60 k-points): 5 s (bands at 1 k-point) and 10 s (bands at 60 k-points) on 4 vCPUs (AMD EPYC).", "r²SCAN+rVV10 single point with band energies, 5 runs (6 atoms, 60 k-points): from 9 s (bands at 242 k-points) to 10 s (bands at 320 k-points) on 16 vCPUs (AMD EPYC), summing to 48 s.", "BoltzTraP2, band interpolation and Boltzmann transport (6 atoms, 4 bands, 759 irreducible k-points): 20 s on 4 vCPUs (AMD EPYC).", "Together these used 15 vCPU-minutes."]}}